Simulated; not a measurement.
{"formula": "TaZn2Ga4", "space_group": "I4/mmm", "property": "plasma frequency and Fermi velocity", "method": {"name": "r²SCAN", "program": "The DFT code and BoltzTraP2 26.3.1", "known_error": "In our tests on 28 metals, its plasma frequencies missed the measured ones by 13% in the median and were mostly too high, most of all in the magnets Fe and FeSn, at 1.7 and 2.6 times the measured."}, "notes": ["BoltzTraP2 interpolated the bands from 163 irreducible k-points. The sums over the Fermi surface are at 300 K, without spin–orbit coupling. The plasma frequency is Drude's, unscreened. All electrons are taken to have one mean free path λ, which isn't calculated. Correlations that make electrons heavier are left out."], "structure": {"cell": {"a": 5.534, "c": 7.64}, "sites": [["Ta", "2a", 0, 0, 0], ["Zn", "4c", 0, 0.5, 0], ["Ga", "8f", 0.25, 0.25, 0.25]], "relaxed_in": "r²SCAN", "starting_structure": "a calculated one from the Alexandria database"}, "values": {"plasma_frequency_eV": 6.39, "rms_fermi_velocity_1e5_m_per_s": 8.84, "resistivity_times_mean_free_path_1e-16_ohm_m2": 11.1, "lowest_plasma_frequency_eV": 6.38, "highest_plasma_frequency_eV": 6.41, "resistivity_times_mean_free_path_along_best_axis_1e-16_ohm_m2": 10.8, "resistivity_times_mean_free_path_along_worst_axis_1e-16_ohm_m2": 11.2}, "ground_state": {"method": "r²SCAN", "program": "dft", "energy_above_hull_meV_per_atom": 26, "magnetic_order": "none"}, "notes_on_the_results": {"notes": ["The plasma frequency is 6.38 eV in the ab plane and 6.41 along c, with a root mean square of 6.39. On their own k-mesh, these sums have 0.33 states per eV and atom at the Fermi level.", "The resistivity times λ is 11.2 × 10⁻¹⁶ Ω m² in the ab plane and 10.8 along c, with a harmonic mean of 11.1."]}, "run_times": {"this_property": ["r²SCAN single point with band energies, 2 runs (7 atoms, 7×7×7 k-mesh): 10 s (bands at 66 k-points) and 14 s (bands at 163 k-points) on 4 vCPUs (AMD EPYC).", "r²SCAN single point with band energies (7 atoms, 7×7×7 k-mesh, bands at 320 k-points): 11 s on 16 vCPUs (AMD EPYC).", "BoltzTraP2, band interpolation and Boltzmann transport, 2 runs (7 atoms, 4 bands): 8 s (66 irreducible k-points) and 8 s (163 irreducible k-points) on 4 vCPUs (AMD EPYC).", "Together these used 5.6 vCPU-minutes."]}}